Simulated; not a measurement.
{"formula": "TiNb3N4", "space_group": "Pm-3m", "property": "surface energy and work function", "of": {"face": "(2 2 1)", "terminations": ["half a plane of Nb2N2, with TiNbN2 at 0.73 Å beneath it as cut", "half a plane of Nb2N2, with TiNbN2 at 0.73 Å beneath it as cut"]}, "method": {"name": "r²SCAN on a slab", "program": "dft", "known_error": "In our r²SCAN tests, work functions were 0.2 eV too low on average and up to 0.7 (37 faces of 16 crystals), and five elements' mean surface energies within 21% of measurement; compounds' are untested."}, "notes": ["The surface stress is rough: in our test on one face of a metal, it went from 0.8 to 1.9 N/m with the mesh and the thickness.", "The cut leaves half of one plane on each side, and a face that ends in a whole plane can have very different values.", "The cut breaks 26.1 Nb–N (2.19 Å), 24.4 Nb–Nb (3.09 Å), 20.9 Ti–Nb (3.09 Å) and 8.7 Ti–N (2.19 Å) bonds per nm², for the two new faces together.", "The slab's two sides end in the same planes, but their atoms may lie differently, so its energy and stress are their means, and any pair of numbers has one for each.", "The slab is bare and stoichiometric. A learned potential (PET-OMat) chose its cut and starting positions, from which r²SCAN relaxed it, with its middle held. A reconstruction may have been missed, and no other thickness was tried."], "caution": "Some of these results are doubtful; see the notes after them.", "structure": {"cell": {"a": 4.373}, "sites": [["Ti", "1a", 0, 0, 0], ["Nb", "3c", 0, 0.5, 0.5], ["N", "1b", 0.5, 0.5, 0.5], ["N", "3d", 0.5, 0, 0]], "relaxed_in": "r²SCAN", "starting_structure": "an ordered model of a disordered alloy, made by putting other elements into a structure from the Materials Project or the Crystallography Open Database and relaxing it with the learned potential PET-OMat", "slab": {"atoms": 64, "thickness_A": 11.7, "surface_cell": {"a": 6.18, "b": 9.78, "gamma": 71.6}}}, "values": {"mean_surface_energy_J_per_m2": 2.24, "work_function_eV": [3.96, 4.03], "mean_tensile_surface_stress_averaged_over_directions_N_per_m": 0.6, "outer_atoms_move_out_from_slab_middle_A": [{"Nb": -0.35, "N": -0.16}, {"Nb": -0.34, "N": -0.23}]}, "ground_state": {"method": "r²SCAN", "program": "dft", "energy_above_hull_meV_per_atom": 178, "magnetic_order": "none"}, "notes_on_the_results": {"notes": ["Relaxed in a learned potential, the crystal itself gains a little by distorting, which may have lowered this surface energy by up to 0.20 J/m².", "Another cut of this face gives 2.39 J/m², as the mean of its two sides."]}, "run_times": {"this_property": ["The learned potential PET-OMat, first guess at the structure, which DFT may not use (8 atoms): 7 s on 4 vCPUs (AMD EPYC).", "The learned potential PET-OMat, screening and relaxations of candidate slabs, 4 runs (at most 112 atoms): from 37 s (1 face) to 51 s (7 faces) on 16 vCPUs (Intel Xeon), summing to 2.9 min.", "r²SCAN relaxation in a fixed cell, 5 runs (cell with vacuum): from 42 s (40 atoms, 36 k-points, 11 steps) to 4.3 min (64 atoms, 24 k-points, 8 steps) on 16 vCPUs, summing to 9.6 min.", "r²SCAN single point, 5 runs (cell with vacuum): from 27 s (40 atoms, 81 k-points) to 2.3 min (64 atoms, 81 k-points) on 16 vCPUs (AMD EPYC), summing to 7.0 min.", "r²SCAN single point, 4 runs (8 atoms): from 32 s (2,106 k-points) to 65 s (2,664 k-points) on 4 vCPUs (AMD EPYC), summing to 3.5 min.", "Together these used 5.4 vCPU-hours.", "These runs were for 5 cuts of its faces together."]}}